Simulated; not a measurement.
{"material": "amorphous Zr₀.₇La₀.₃O₁.₁₃N₀.₄₈ on monolayer MoS₂", "family": "amorphous insulators on monolayer channels", "design": {"channel": "MoS2", "host": "Zr", "guest": "La", "share": 0.3, "nitrogen": 0.3}, "what": "one periodic stack of amorphous Zr₀.₇La₀.₃O₁.₁₃N₀.₄₈ and monolayer MoS₂, with two interfaces", "formula": "La12Mo12Zr28H8N20O48S24", "method": "A stack is periodic, with one perfect trigonal prismatic sheet of 12 formula units between the two faces of a film of the insulator. The film was melted and quenched alone by the learned potential PET-MAD, with every mass set to 25 u, and four hydrogens on each face, which extra anions balance (two H₂O in an oxide). Restraints kept it within 21 Å, the anions apart, and each hydrogen on an anion near its face. That potential, with D3's dispersion, laid the sheet on the film and set the stack's height. Then r²SCAN+rVV10 relaxed its atoms for up to about eight steps at Γ, and r²SCAN at one other k-point lined up the sheet and the film's middle by the potentials at their atoms. The insulator's edges are medians over 6 cells of the glass alone, which PET-MAD quenched and r²SCAN relaxed. They are from PBE0 with 1/ε∞ of exact exchange, in one snapshot of PET-MAD's zero-point and 300 K vibrations. The sheet is cut from the 2H crystal, as r²SCAN+rVV10 relaxes that. Its edges are the free sheet's in HSE06, each moved as spin–orbit coupling moves r²SCAN's. The code is our DFT code, but for the crystal, the spin–orbit shifts and the glass's ε∞, which are VASP's.", "check_against_measurements": {"summary": "This method failed its check, against 20 barriers for holes by photoemission on MoS₂ and WS₂ of one or more layers. A change of insulator was 1.31 eV off (root mean square), where 0.5 was allowed and predicting no change gives 1.28. The values were 1.0 eV off, and the worst, one each of TiO₂ and ZnO, 2.5 eV. Three changes of channel on silica were 0.95 eV off, against 0.57. Six conduction edges by internal photoemission were from 0.4 eV too low to 1.4 eV too high. These figures are from before hydrogen was tethered to the anions in the melt. The channel's gap, which the barrier for electrons subtracts, is unchecked, as are the density, the permittivity and the bonds.", "properties": {}}, "caveats": ["The barriers rest on the dipoles of the film's faces, which the potential and the assumed amount of hydrogen set, and the standard errors leave that out. The potential feels no long-range field, and nothing keeps a film unpolarised. So a stack's barriers are for the film's middle, between faces whose own can differ by 2 eV. An insulator that is grown on a sheet may meet it quite differently, and its screening of the sheet's gap isn't included.", "A stack has a gap if r²SCAN gives it over 0.3 eV at its one k-point. The others are averaged in, and the mean is unsound if they are the majority.", "By our own rule, a cell is partly crystallised if its cations' strongest Bragg peak is over half a perfect crystal's. Glassy ones have 0.15 to 0.4 of it, and some lie between.", "The hybrid's gaps of these glasses can miss those of real films by about 2 eV either way. Silica's is 9.9 eV against a measured 8.9 (Afanas'ev and Stesmans, 2000).", "The quick quench leaves defects in some films, such as molecules of water, or silicon with under four anions."], "against_photoemission": "This very pair wasn't compared. In the check's ZrO₂ on monolayer MoS₂, the barrier for holes is 1.51 eV below one group's measured value. In the check's ZrO₂ on multilayer MoS₂, the barrier for holes is 0.23 eV above one group's measured value. Those two groups' measurements conflict by about 1.7 eV, once the calculated change with thickness is allowed for. Nitrogen moves the valence edge, and this design may miss by another amount.", "this_stack": {"electron_barrier_ev": 2.352, "hole_barrier_ev": -0.562, "r2scan_gap_at_one_k_point_ev": 0.618}, "mean_of_all_stacks": {"electron_barrier_ev": 2.581, "hole_barrier_ev": -0.789, "percent_with_a_gap": 93.75}, "partly_crystallised": false, "strongest_bragg_peak_of_the_cations": 0.398, "closest_pair_across_without_hydrogen": {"atoms": "S–O", "angstrom": 2.97}, "hydrogens_on_no_anion": 0, "oxygens_with_two_or_more_hydrogens": 0, "quench_ps": 14.7, "structure_from_learned_potential": {"lattice_angstrom": [[11.0, 0.0, 0.0], [-5.5, 9.526, 0.0], [0.0, 0.0, 22.34]], "sites_fractional": [["Mo", 0.1225, 0.6126, 0.0763], ["S", 0.7885, 0.2766, 0.0077], ["S", 0.7926, 0.2814, 0.1446], ["Mo", 0.2902, 0.9443, 0.0791], ["S", 0.956, 0.6115, 0.0065], ["S", 0.955, 0.6107, 0.1462], ["Mo", 0.1231, 0.112, 0.0768], ["S", 0.792, 0.7778, 0.0049], ["S", 0.7884, 0.7769, 0.1443], ["Mo", 0.2903, 0.4449, 0.0746], ["S", 0.9579, 0.1114, 0.0054], ["S", 0.9552, 0.1108, 0.1457], ["Mo", 0.4562, 0.7774, 0.0757], ["S", 0.1223, 0.447, 0.0058], ["S", 0.1229, 0.445, 0.1442], ["Mo", 0.4568, 0.2785, 0.0767], ["S", 0.1264, 0.9449, 0.01], ["S", 0.1211, 0.9444, 0.1475], ["Mo", 0.6241, 0.6108, 0.0746], ["S", 0.2899, 0.2761, 0.0059], ["S", 0.2901, 0.2802, 0.1454], ["Mo", 0.7914, 0.9444, 0.0746], ["S", 0.4581, 0.6131, 0.0051], ["S", 0.4576, 0.6108, 0.1447], ["Mo", 0.6231, 0.1102, 0.0768], ["S", 0.2893, 0.7802, 0.0074], ["S", 0.2903, 0.7764, 0.1472], ["Mo", 0.7892, 0.446, 0.0759], ["S", 0.4535, 0.1083, 0.0096], ["S", 0.4591, 0.1128, 0.1475], ["Mo", 0.9558, 0.777, 0.0766], ["S", 0.6222, 0.4425, 0.0054], ["S", 0.6242, 0.447, 0.1455], ["Mo", 0.9574, 0.2773, 0.0755], ["S", 0.6224, 0.945, 0.006], ["S", 0.6249, 0.9419, 0.1436], ["N", 0.0566, 0.9506, 0.8721], ["N", 0.0205, 0.2753, 0.4392], ["N", 0.5648, 0.701, 0.3617], ["Zr", 0.8966, 0.0528, 0.4249], ["O", 0.3054, 0.1458, 0.2805], ["La", 0.8248, 0.8092, 0.7216], ["O", 0.2442, 0.4253, 0.2719], ["O", 0.9864, 0.5995, 0.6555], ["Zr", 0.2325, 0.4685, 0.4701], ["O", 0.9116, 0.6829, 0.5593], ["Zr", 0.9063, 0.2742, 0.5155], ["La", 0.447, 0.8899, 0.564], ["O", 0.9451, 0.1744, 0.5869], ["O", 0.0406, 0.0623, 0.7542], ["O", 0.6515, 0.9373, 0.6252], ["Zr", 0.0753, 0.3181, 0.3461], ["O", 0.7755, 0.5094, 0.8344], ["La", 0.8052, 0.4155, 0.3693], ["O", 0.2873, 0.7285, 0.3335], ["O", 0.1421, 0.1116, 0.4001], ["N", 0.0199, 0.7862, 0.7721], ["O", 0.7642, 0.5769, 0.4291], ["O", 0.5679, 0.6795, 0.7466], ["O", 0.6031, 0.4458, 0.5607], ["Zr", 0.5611, 0.3763, 0.8351], ["O", 0.7555, 0.285, 0.4551], ["O", 0.3964, 0.3036, 0.6422], ["Zr", 0.5256, 0.8256, 0.6995], ["O", 0.6164, 0.4531, 0.3294], ["La", 0.0507, 0.9593, 0.3118], ["N", 0.7539, 0.0482, 0.497], ["O", 0.3019, 0.2205, 0.8355], ["La", 0.1862, 0.5464, 0.6513], ["O", 0.5492, 0.0484, 0.7218], ["La", 0.8972, 0.3733, 0.8816], ["O", 0.2147, 0.0672, 0.5619], ["O", 0.1148, 0.4581, 0.5463], ["La", 0.8999, 0.498, 0.7443], ["O", 0.9526, 0.6867, 0.3356], ["O", 0.2374, 0.9381, 0.3553], ["O", 0.9705, 0.9815, 0.5005], ["O", 0.0498, 0.6314, 0.8673], ["O", 0.7104, 0.5776, 0.679], ["N", 0.6875, 0.0948, 0.2658], ["Zr", 0.8571, 0.7499, 0.4793], ["O", 0.3473, 0.7967, 0.6662], ["O", 0.1473, 0.5872, 0.7535], ["Zr", 0.736, 0.6639, 0.347], ["N", 0.4839, 0.5056, 0.8549], ["Zr", 0.4853, 0.4893, 0.6952], ["N", 0.69, 0.7603, 0.5213], ["Zr", 0.7852, 0.1712, 0.7043], ["N", 0.3207, 0.6231, 0.8648], ["La", 0.4076, 0.284, 0.3742], ["O", 0.3292, 0.9487, 0.8203], ["O", 0.3986, 0.1512, 0.4665], ["O", 0.8082, 0.8153, 0.2789], ["Zr", 0.4957, 0.1836, 0.6805], ["Zr", 0.5992, 0.0969, 0.4321], ["Zr", 0.1722, 0.0163, 0.4723], ["N", 0.0636, 0.3052, 0.8609], ["O", 0.9474, 0.9379, 0.6352], ["N", 0.5777, 0.2073, 0.8751], ["Zr", 0.5721, 0.0473, 0.8181], ["Zr", 0.7035, 0.9182, 0.3042], ["Zr", 0.1256, 0.7292, 0.3829], ["Zr", 0.2603, 0.4099, 0.8266], ["N", 0.7833, 0.2202, 0.7933], ["N", 0.0801, 0.8054, 0.4634], ["La", 0.1217, 0.1838, 0.6635], ["Zr", 0.2347, 0.727, 0.817], ["Zr", 0.8166, 0.9657, 0.5679], ["O", 0.5082, 0.8108, 0.2651], ["Zr", 0.7779, 0.4894, 0.61], ["Zr", 0.0476, 0.6139, 0.5167], ["O", 0.6503, 0.9442, 0.8647], ["O", 0.4541, 0.8136, 0.7865], ["N", 0.451, 0.6135, 0.635], ["N", 0.4124, 0.6562, 0.4925], ["O", 0.9622, 0.3869, 0.3144], ["N", 0.6822, 0.9984, 0.3834], ["O", 0.206, 0.7456, 0.5692], ["O", 0.2826, 0.4533, 0.3794], ["Zr", 0.1806, 0.0004, 0.7889], ["N", 0.8359, 0.8491, 0.4004], ["Zr", 0.5883, 0.8063, 0.4455], ["O", 0.9931, 0.3067, 0.6931], ["La", 0.1178, 0.8533, 0.6322], ["O", 0.7716, 0.7796, 0.8327], ["O", 0.9467, 0.1057, 0.3267], ["Zr", 0.5526, 0.7183, 0.837], ["O", 0.4608, 0.9076, 0.4623], ["La", 0.9013, 0.0613, 0.8363], ["Zr", 0.4128, 0.2524, 0.5488], ["La", 0.4229, 0.9806, 0.2908], ["O", 0.8709, 0.4283, 0.548], ["O", 0.4772, 0.1145, 0.5955], ["N", 0.0886, 0.5602, 0.435], ["O", 0.2872, 0.4087, 0.7348], ["O", 0.5463, 0.1711, 0.3594], ["O", 0.7449, 0.9698, 0.7363], ["Zr", 0.9315, 0.7357, 0.8542], ["Zr", 0.3853, 0.6294, 0.3125], ["O", 0.2662, 0.0476, 0.7021], ["N", 0.7211, 0.315, 0.6687], ["Zr", 0.505, 0.5761, 0.5502], ["O", 0.5232, 0.3356, 0.7486], ["N", 0.3411, 0.3765, 0.5126], ["H", 0.7634, 0.1855, 0.2847], ["H", 0.2136, 0.4166, 0.2308], ["H", 0.3241, 0.2034, 0.2453], ["H", 0.7027, 0.1105, 0.221], ["H", 0.097, 0.9951, 0.9124], ["H", 0.2747, 0.1926, 0.8765], ["H", 0.5109, 0.1588, 0.9102], ["H", 0.2902, 0.5922, 0.9078]]}, "structure_after_r2scan": {"lattice_angstrom": [[11.0, 0.0, 0.0], [-5.5, 9.526, 0.0], [0.0, 0.0, 22.34]], "sites_fractional": [["Mo", 0.0667, 0.5826, 0.0755], ["S", 0.7341, 0.2488, 0.0041], ["S", 0.7339, 0.2506, 0.1429], ["Mo", 0.2334, 0.9146, 0.0766], ["S", 0.9007, 0.584, 0.0048], ["S", 0.8985, 0.5814, 0.1452], ["Mo", 0.0676, 0.082, 0.0741], ["S", 0.7341, 0.7486, 0.0035], ["S", 0.7309, 0.7494, 0.144], ["Mo", 0.2343, 0.4153, 0.0738], ["S", 0.9019, 0.0828, 0.0029], ["S", 0.901, 0.0817, 0.1433], ["Mo", 0.3994, 0.7479, 0.0738], ["S", 0.0688, 0.4179, 0.0046], ["S", 0.0673, 0.4148, 0.1442], ["Mo", 0.4006, 0.2488, 0.0743], ["S", 0.0672, 0.9127, 0.007], ["S", 0.066, 0.9159, 0.1461], ["Mo", 0.5671, 0.5818, 0.0737], ["S", 0.234, 0.2483, 0.0034], ["S", 0.234, 0.2492, 0.1437], ["Mo", 0.7333, 0.9158, 0.0729], ["S", 0.4013, 0.5814, 0.004], ["S", 0.4013, 0.5824, 0.1436], ["Mo", 0.5667, 0.0817, 0.0731], ["S", 0.2322, 0.7496, 0.0052], ["S", 0.2346, 0.7475, 0.1459], ["Mo", 0.7333, 0.4163, 0.0738], ["S", 0.3964, 0.0789, 0.0051], ["S", 0.4032, 0.0832, 0.145], ["Mo", 0.8988, 0.7487, 0.0757], ["S", 0.5664, 0.4149, 0.0034], ["S", 0.5671, 0.416, 0.1441], ["Mo", 0.9014, 0.249, 0.074], ["S", 0.5646, 0.9139, 0.0029], ["S", 0.5653, 0.9146, 0.1418], ["N", 0.0674, 0.9628, 0.8719], ["N", 0.0334, 0.2815, 0.4348], ["N", 0.5865, 0.6908, 0.3634], ["Zr", 0.9167, 0.0586, 0.4262], ["O", 0.3014, 0.1807, 0.285], ["La", 0.8418, 0.8248, 0.7188], ["O", 0.2567, 0.4388, 0.2677], ["O", 0.003, 0.604, 0.6626], ["Zr", 0.251, 0.464, 0.4694], ["O", 0.9352, 0.696, 0.5625], ["Zr", 0.922, 0.2861, 0.5155], ["La", 0.4555, 0.8789, 0.5625], ["O", 0.9205, 0.1803, 0.5983], ["O", 0.0597, 0.0755, 0.7508], ["O", 0.6645, 0.9547, 0.6254], ["Zr", 0.0985, 0.3101, 0.343], ["O", 0.7842, 0.5196, 0.8385], ["La", 0.8468, 0.4216, 0.3734], ["O", 0.3285, 0.7375, 0.3457], ["O", 0.1545, 0.1111, 0.4041], ["N", 0.0483, 0.8043, 0.7699], ["O", 0.8007, 0.5866, 0.4328], ["O", 0.5834, 0.7042, 0.7424], ["O", 0.6266, 0.4564, 0.5587], ["Zr", 0.5658, 0.3919, 0.8342], ["O", 0.7709, 0.2939, 0.4615], ["O", 0.4249, 0.3209, 0.6414], ["Zr", 0.5375, 0.8495, 0.7015], ["O", 0.6481, 0.454, 0.3336], ["La", 0.0773, 0.9618, 0.3146], ["N", 0.7759, 0.0567, 0.4942], ["O", 0.3162, 0.2312, 0.8344], ["La", 0.2028, 0.5477, 0.6534], ["O", 0.5724, 0.0655, 0.7223], ["La", 0.892, 0.385, 0.8864], ["O", 0.2334, 0.0865, 0.5683], ["O", 0.1286, 0.4502, 0.545], ["La", 0.9107, 0.4754, 0.7469], ["O", 0.9867, 0.6952, 0.3396], ["O", 0.2679, 0.9468, 0.3479], ["O", 0.9859, 0.9909, 0.5044], ["O", 0.0647, 0.6505, 0.8707], ["O", 0.722, 0.5906, 0.6775], ["N", 0.7226, 0.0815, 0.258], ["Zr", 0.8766, 0.759, 0.482], ["O", 0.348, 0.8062, 0.6744], ["O", 0.1827, 0.5791, 0.7656], ["Zr", 0.7638, 0.6612, 0.35], ["N", 0.4824, 0.522, 0.8432], ["Zr", 0.5012, 0.5071, 0.6962], ["N", 0.7057, 0.7682, 0.5229], ["Zr", 0.8045, 0.1721, 0.6786], ["N", 0.346, 0.6635, 0.8712], ["La", 0.4328, 0.2874, 0.3774], ["O", 0.3448, 0.9669, 0.8223], ["O", 0.416, 0.1527, 0.4689], ["O", 0.8351, 0.807, 0.2796], ["Zr", 0.514, 0.1954, 0.6811], ["Zr", 0.6231, 0.1003, 0.4362], ["Zr", 0.1899, 0.0299, 0.4799], ["N", 0.0836, 0.3343, 0.8613], ["O", 0.9611, 0.95, 0.6332], ["N", 0.5823, 0.224, 0.8789], ["Zr", 0.5942, 0.0698, 0.8207], ["Zr", 0.7342, 0.9126, 0.3068], ["Zr", 0.1587, 0.7435, 0.3882], ["Zr", 0.2589, 0.4563, 0.8158], ["N", 0.7951, 0.2371, 0.8049], ["N", 0.1077, 0.8208, 0.4666], ["La", 0.1562, 0.1868, 0.6604], ["Zr", 0.2496, 0.7488, 0.8202], ["Zr", 0.8279, 0.9681, 0.5682], ["O", 0.5346, 0.801, 0.2648], ["Zr", 0.7992, 0.5073, 0.612], ["Zr", 0.0639, 0.6208, 0.518], ["O", 0.6731, 0.9635, 0.8669], ["O", 0.4741, 0.8371, 0.7889], ["N", 0.4617, 0.625, 0.6324], ["N", 0.4264, 0.6557, 0.4906], ["O", 0.9875, 0.3815, 0.3108], ["N", 0.684, 0.991, 0.38], ["O", 0.2209, 0.7363, 0.5744], ["O", 0.3045, 0.4432, 0.3786], ["Zr", 0.2024, 0.0241, 0.7911], ["N", 0.845, 0.8506, 0.4026], ["Zr", 0.6048, 0.8054, 0.4428], ["O", 0.9956, 0.3236, 0.7001], ["La", 0.1449, 0.8518, 0.642], ["O", 0.7852, 0.7915, 0.8282], ["O", 0.9598, 0.0977, 0.3267], ["Zr", 0.5726, 0.7424, 0.8348], ["O", 0.4767, 0.911, 0.4632], ["La", 0.9177, 0.0904, 0.8282], ["Zr", 0.4423, 0.2613, 0.5496], ["La", 0.4686, 0.9785, 0.3011], ["O", 0.8932, 0.4409, 0.5521], ["O", 0.4885, 0.1132, 0.5977], ["N", 0.0955, 0.563, 0.436], ["O", 0.2939, 0.4146, 0.7247], ["O", 0.5751, 0.1767, 0.3623], ["O", 0.7663, 0.9939, 0.7335], ["Zr", 0.9477, 0.7499, 0.8489], ["Zr", 0.4081, 0.6276, 0.3154], ["O", 0.2859, 0.0662, 0.7033], ["N", 0.7384, 0.3224, 0.6663], ["Zr", 0.5196, 0.5803, 0.5503], ["O", 0.5429, 0.3504, 0.7483], ["N", 0.3604, 0.3779, 0.5118], ["H", 0.8056, 0.1795, 0.2662], ["H", 0.2053, 0.4447, 0.2338], ["H", 0.3127, 0.2447, 0.2532], ["H", 0.7152, 0.0688, 0.213], ["H", 0.1249, 0.0228, 0.9069], ["H", 0.2763, 0.2309, 0.8731], ["H", 0.4985, 0.167, 0.9067], ["H", 0.3041, 0.6087, 0.9096]]}, "definitions": "The barrier for holes is the channel's valence edge less the insulator's, and that for electrons is the insulator's conduction edge less the channel's. By our own rule, the glass's valence edge passes over one filled level for every 20 anions, which in oxides usually puts it 0.2 to 0.7 eV under the highest, and with nitrogen can put it further. Its conduction edge passes over up to as many empty levels that are spread over fewer than ten atoms.", "run_times": ["r²SCAN and HSE06 on the channel in our DFT code, 2 runs (3 to 12 atoms): 8 to 30 s each on 16 vCPUs (AMD EPYC, Intel Xeon).", "melt, quench and vibrations of the glass with PET-MAD, 6 runs (97 atoms): 1,765 to 2,330 s each on 4 vCPUs (AMD EPYC).", "r²SCAN relaxation of the glass in our DFT code, 6 runs (97 atoms): 179 to 598 s each on 16 vCPUs (AMD EPYC).", "levels of the glass in our DFT code, once with HSE06 and twice with dielectric-dependent PBE0, 6 runs (97 atoms): 242 to 508 s each on 16 vCPUs (AMD EPYC, Intel Xeon).", "melt and quench of the film with PET-MAD, 16 runs (116 atoms): 1,036 to 2,234 s each on 4 vCPUs (AMD EPYC, Intel Xeon).", "relaxation of the sheet on the film with PET-MAD and D3, 16 runs (152 atoms): 264 to 747 s each on 4 vCPUs (AMD EPYC, Intel Xeon).", "r²SCAN+rVV10 relaxation of the stack in our DFT code, 16 runs (152 atoms): 82 to 581 s each on 16 vCPUs (AMD EPYC, Intel Xeon)."]}